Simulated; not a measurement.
{"material": "amorphous Ge₃₀In₂₉Sn₂₉Zn₁₂ oxide", "nominal_atomic_percent": {"Ge": 10.97, "In": 10.6, "O": 63.44, "Sn": 10.6, "Zn": 4.39}, "how_its_cells_were_made": "The learned potential PET-MAD-S 1.6 cooled 6 melts of about 100 atoms (starting temperature 3500 to 3900 K) at 77 to 87 K/ps, with its pressure corrected to DFT's, to 45% of their starting temperature, and then to 300 K in a few ps. VASP, in r²SCAN+rVV10 without spin, then relaxed each glass's atoms and volume at 0 K. Springs kept the hot anions from pairing. So fast a quench leaves more disorder than a real glass has, and the composition may really crystallise or unmix.", "cell": "Number 1 of 6. One cell's values scatter about the glass's.", "atoms_in_the_cell": {"Ge": 11, "In": 10, "O": 63, "Sn": 11, "Zn": 4}, "structure": {"method": "A learned potential's quench, last relaxed in r²SCAN+rVV10 by our DFT code.", "cubic_cell_side_angstrom": 10.842, "positions_angstrom": {"Ge": [[7.46, 2.16, 7.72], [8.09, 3.53, 2.24], [3.51, 10.68, 6.13], [6.84, 6.95, 10.81], [1.0, 0.0, 4.18], [0.51, 2.29, 9.62], [4.03, 2.23, 1.47], [3.87, 7.54, 6.76], [10.72, 8.29, 3.05], [1.89, 6.69, 4.88], [4.92, 9.89, 0.68]], "In": [[8.98, 7.86, 5.49], [6.3, 5.79, 4.72], [10.01, 5.22, 10.5], [5.65, 5.65, 8.35], [3.32, 7.56, 10.42], [8.28, 0.54, 0.29], [4.21, 8.86, 3.4], [6.93, 3.53, 10.39], [2.48, 10.72, 8.94], [4.37, 2.87, 7.4]], "O": [[0.29, 7.15, 5.58], [4.41, 7.43, 8.55], [10.71, 6.98, 0.45], [6.1, 9.37, 7.11], [8.24, 3.22, 6.54], [0.72, 0.8, 2.59], [2.63, 3.1, 6.25], [10.83, 4.26, 6.27], [7.96, 7.69, 1.02], [8.24, 0.5, 7.12], [10.76, 1.68, 8.04], [3.77, 4.53, 8.57], [3.26, 9.2, 7.06], [8.08, 6.04, 6.0], [0.13, 4.56, 1.54], [1.24, 7.17, 3.18], [7.26, 2.25, 1.27], [7.8, 1.8, 9.41], [4.13, 9.75, 9.79], [1.3, 10.44, 10.58], [4.78, 10.46, 4.96], [8.55, 10.38, 2.13], [9.15, 7.56, 3.37], [5.76, 9.8, 2.28], [8.27, 4.67, 0.92], [7.65, 9.27, 4.71], [6.46, 10.33, 10.52], [8.63, 4.47, 9.11], [2.33, 6.61, 6.82], [4.43, 2.6, 3.11], [0.21, 9.25, 1.67], [7.14, 7.39, 9.08], [9.46, 10.04, 9.78], [10.7, 9.48, 4.36], [3.44, 8.84, 1.32], [2.26, 1.99, 9.51], [1.51, 7.97, 9.38], [6.05, 1.59, 6.76], [3.37, 7.77, 4.94], [2.01, 0.6, 5.57], [10.47, 1.0, 5.1], [2.4, 9.96, 3.48], [4.69, 3.11, 0.1], [7.18, 4.22, 3.57], [10.39, 1.96, 0.21], [5.4, 8.0, 0.12], [6.01, 5.45, 10.48], [9.58, 8.68, 7.25], [6.0, 7.4, 3.43], [2.74, 5.4, 4.05], [3.75, 0.83, 7.55], [6.22, 3.57, 8.31], [1.41, 2.97, 3.96], [0.82, 4.05, 9.66], [10.33, 6.26, 8.29], [5.28, 6.5, 6.43], [2.81, 5.73, 0.38], [2.38, 2.94, 1.23], [0.91, 9.87, 7.71], [5.11, 3.94, 5.41], [9.44, 2.65, 2.93], [7.28, 1.15, 4.38], [3.92, 0.54, 1.11]], "Sn": [[9.9, 10.58, 7.84], [6.7, 10.7, 5.76], [0.64, 7.69, 7.55], [0.48, 2.72, 2.11], [7.47, 8.73, 2.71], [9.24, 4.89, 7.24], [3.32, 3.59, 4.43], [0.7, 2.51, 5.89], [5.9, 9.03, 8.98], [0.06, 8.83, 10.59], [2.86, 3.97, 10.24]], "Zn": [[6.74, 2.85, 4.94], [1.34, 6.0, 1.62], [9.0, 0.79, 3.62], [2.02, 10.4, 1.55]]}}, "density": {"method": "The volume that VASP's r²SCAN+rVV10 gave after the learned potential's quench.", "known_error": "It was 4% from the measured density (root mean square) in 45 oxide glasses and dense films.", "g_per_cm3": 5.89}, "thermal_conductivity": {"method": "Calculated by the harmonic theory of Allen and Feldman, in r²SCAN+rVV10 without spin, by our plane-wave PAW DFT code. That relaxed the cell's atoms again at its volume, to 0.003 eV/Å, and found its force constants by perturbation theory, at 500 eV and Γ. They were interpolated to 4×4×4 wavevectors, with the long-ranged forces of the Born charges. A mode's diffusivity sums its couplings to the others by the heat flux, and we gave that sum's delta function a Gaussian's standard deviation of 1.1 meV, which is four spacings of the lower half of the modes. The modes have Bose–Einstein statistics, and the structure is frozen at every temperature. Anharmonicity, the long free paths of sound waves, any electrons' heat and a film's interfaces are left out.", "known_error": "It usually reads low, and it failed its check on films. For about 55 bulk oxide glasses at room temperature, it gave a median 0.8 of the measured value, and 0.65 to 1.1 for eight in ten. About a quarter of those were measured as diffusivities, which we multiplied by our own heat capacities. For 19 oxide and nitride films the median was 0.8 too, but that range was 0.5 to 1.6, and it predicted the changes between one laboratory's films no better than assuming none. In–Zn and In–Ga–Zn oxides read 0.45 to 0.75, and no oxide of Hf or Zr could be checked. Other temperatures are nearly unchecked, and the cold values can be much lower still, as Si₃N₄'s was at 100 K.", "at_300_k_w_per_m_k": 0.71, "along_x_y_and_z_at_300_k_w_per_m_k": [0.686, 0.746, 0.697], "by_temperature_w_per_m_k": {"100 K": 0.406, "150 K": 0.528, "200 K": 0.611, "250 K": 0.669, "300 K": 0.71, "400 K": 0.761, "500 K": 0.79, "600 K": 0.807}}, "dielectric_response": {"method": "Perturbation theory in r²SCAN+rVV10 by our DFT code, on a shifted 2×2×2 mesh, with the ions' part from the harmonic modes at Γ. One soft mode can dominate that part in a cell.", "known_error": "These weren't themselves checked against measurements. In 356 oxide cells both constants were a median 2% above those of a method in VASP, whose static constant erred by about 25% against measured oxides. That one was 1.6 to 1.8 times too high for five of nine films with much La or Zr, and only 0.4 to 0.6 of the four highest measured constants, those of Nb₂O₅, SrTa₂O₆, LaLuO₃ and a bismuth borate.", "electronic_dielectric_constant": 3.93, "static_dielectric_constant": 11.7, "mean_born_charges_e": {"Ge": 3.51, "In": 3.4, "O": -1.99, "Sn": 3.97, "Zn": 2.23}}, "run_times": ["r²SCAN+rVV10 relaxation, perturbation theory with a field and Allen–Feldman sums in our DFT code (99 atoms): 659 s on 16 vCPUs (AMD EPYC)."]}